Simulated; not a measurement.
{"formula": "Fe6Zn2B", "space_group": "Fm-3m", "property": "optical response and colour of a metal", "method": {"name": "r²SCAN", "program": "dft", "known_error": "In our tests on 21 metals, its reflectance near 633 nm missed the measured one by 4 percentage points in the median, but by 19 to 28 in copper, TiN and AuAl₂, and in an earlier test by 38 in VN."}, "notes": ["The spectrum is that of independent particles, without local fields or spin–orbit coupling. The free electrons' damping isn't calculated, but taken as 0.1 eV. The transitions between bands are smeared by 0.1 eV, and their lifetimes, which would smooth peaks and dips, are left out.", "A reflectance is a flat surface's at normal incidence, and the colour is that of its mirror reflection in daylight. They and ε are means over polarisations. The film is free-standing and has that mean ε, and the sunlight is AM1.5G. The sphere is far smaller than the wavelength, and a value for a range is a mean over photon energy. The dip is the lowest clear local minimum from 390 to 750 nm, and its place is only rough.", "These are the figures of the magnetic order that is given, and can change much with that order. The plasma energy and colour can be far off if the moments are false.", "The lowest plasmon is taken as the first energy at which ε₁ rises through zero with an ε₂ under 2, or under 5 if that zero is sharp. The strongest peak of energy loss can lie far higher. Over 8 eV ε₁ often grazes zero, so the plasmon can be many eV wide, and another zero could have counted. Its energy hasn't been tested against measurement.", "The remaining notes are on the crystal's structure and ground state.", "r²SCAN puts the magnetic metals Cr, Fe and Co too low in energy beside many of their compounds, so one that has been made can seem unstable, most of all where that element is among its competing phases.", "r²SCAN can give a metal moments that are too large, or that the real one lacks, and can choose the wrong order."], "values": {"unscreened_plasma_energy_of_free_electrons_eV": 4.3, "lowest_plasmon_eV": 16.96, "interband_onset_eV": null, "reflectance_percent": {"450 nm": 47, "550 nm": 59, "633 nm": 61, "650 nm": 62}, "permittivity_at_633_nm": {"ε1": -6.9, "ε2": 21}, "dip_in_reflectance": {"wavelength_nm": 440, "reflectance_percent": 47}, "interband_ε2": {"0.5 eV": 61, "0.75 eV": 52, "1 eV": 32, "1.25 eV": 28, "1.5 eV": 30, "2 eV": 19, "3 eV": 15, "5 eV": 5.5}, "plasmonic_quality_−ε1/ε2_at_633_nm": 0.34, "colour_CIELAB": {"L*": 80, "a*": 0, "b*": 10, "C*": 10}, "sunlight_absorbed_by_an_opaque_piece_percent": 39, "daylight_through_a_10_nm_film_percent": 26, "absorption_of_a_small_sphere_in_water_um2_per_um3": {"400 to 700 nm": 17, "700 to 1350 nm": 4.8}, "mean_interband_ε2_from_800_to_2500_nm": 39}, "structure": {"cell": {"a": 7.479}, "sites": [["Fe", "24e", 0.2646, 0, 0], ["Zn", "8c", 0.25, 0.25, 0.25], ["B", "4a", 0, 0, 0]], "relaxed_in": "r²SCAN", "starting_structure": "a calculated one from the Alexandria database"}, "ground_state": {"method": "r²SCAN", "program": "dft", "energy_above_hull_meV_per_atom": 129, "magnetic_order": "ferromagnetic"}, "notes_on_the_results": {"notes": ["The mean ε₁ first rises through zero at 2.77 eV, but with an ε₂ of 13 that is too damped to count as a plasmon. The lowest zero that is sharp, or has little loss, is the plasmon at 16.96 eV.", "Up to 8 eV, the mean ε₂ of the transitions between bands has a local peak of 8.3 at 6.7 eV. It is already over 1 at 0.3 eV, the lowest energy that is looked at, so no onset is given. A clear window, in which it stays under 1 just above the plasmon, is looked for only where the plasmon lies under 5 eV.", "Between 0.5 and 5 eV, a small sphere of it in water absorbs with its most prominent peak at 4.72 eV, where its cross-section for each volume is 79 μm² per μm³ and ε is −1.6 + 5.7i. The sphere's plasmon needs ε₁ near −3.5 and a small ε₂."]}, "run_times": {"this_property": ["r²SCAN single point with independent-particle optics (9 atoms, 1,024 k-points, 137 bands, k·p interpolation between the k-points, spin-polarised): 1.9 min on 4 vCPUs (Intel Xeon)."]}}